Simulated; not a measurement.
{"formula": "Cu2InAlTe4", "space_group": "I-42m", "property": "surface energy and band edges", "of": {"face": "(1 0 3)", "terminations": ["half a plane of Cu, with Te at 0.35 Å beneath it as cut", "half a plane of Cu, with Te at 0.27 Å beneath it as cut"]}, "method": {"name": "r²SCAN+rVV10 on a slab, with HSE06 for the band edges that are marked so", "program": "dft", "known_error": "In our tests on ten faces, ionisation energies were on average 0.4 eV off in HSE06 and 0.8 in r²SCAN, and up to 1.1 and 1.7 too low (MgO), and seven faces' affinities 0.3 and 0.4 eV off on average, and up to 0.9 and 1.2; the surface energy is untested."}, "notes": ["The cut leaves half of one plane on each side, and a face that ends in a whole plane can have very different values.", "The cut breaks 6.0 Cu–Te (2.57 Å), 1.5 Al–Te (2.64 Å) and 1.5 In–Te (2.81 Å) bonds per nm², for the two new faces together.", "The slab's two sides differ, so its energy and stress are their means, and any pair of numbers is in the order of the terminations.", "The slab is bare and stoichiometric. A learned potential (PET-OMat) chose its cut and starting positions, from which r²SCAN+rVV10 relaxed it, with its middle held. A reconstruction may have been missed.", "The remaining notes are on the crystal's structure and ground state.", "r²SCAN+rVV10 puts Cu's and Ag's filled d levels too high, so such a compound's gap is typically 0.6 to 1.1 eV too narrow, and can close.", "With spin–orbit coupling a gap in r²SCAN+rVV10 is usually too narrow, so it needn't be nearer the real one than the gap without."], "caution": "Some of these results are doubtful; see the notes after them.", "structure": {"cell": {"a": 6.1, "c": 12.197}, "sites": [["Cu", "4d", 0, 0.5, 0.25], ["In", "2a", 0, 0, 0], ["Al", "2b", 0, 0, 0.5], ["Te", "8i", 0.2372, 0.2372, 0.3638]], "relaxed_in": "r²SCAN+rVV10", "starting_structure": "a calculated one from the Alexandria database", "slab": {"atoms": 96, "thickness_A": 20.3, "surface_cell": {"a": 11.41, "b": 12.2, "gamma": 74.5}}}, "values": {"mean_surface_energy_J_per_m2": 0.55, "ionisation_energy_eV": [4.78, 4.8], "electron_affinity_eV": [4.13, 4.15], "ionisation_energy_hse06_eV": [5.17, 5.2], "electron_affinity_hse06_eV": [3.98, 4.0], "mean_tensile_surface_stress_averaged_over_directions_N_per_m": 0.2, "outer_atoms_move_out_from_slab_middle_A": [{"Cu": -1.03}, {"Cu": -1.05}]}, "ground_state": {"method": "r²SCAN+rVV10", "program": "dft", "energy_above_hull_meV_per_atom": 3, "magnetic_order": "none"}, "notes_on_the_results": {"notes": ["Relaxing moves Cu atoms by up to 1.2 Å, so the values are of a face that has rearranged, and may no longer end as it was cut.", "The values leave out spin–orbit coupling, which takes the crystal's gap from 0.65 to 0.49 eV, and can move both band edges.", "Another cut of this face, which the learned potential puts about as low or lower, wasn't calculated to the end or failed a check."]}, "run_times": {"this_property": ["The learned potential PET-OMat, first guess at the structure, which DFT may not use (8 atoms): 8 s on 4 vCPUs (Intel Xeon).", "The learned potential PET-OMat, screening and relaxations of candidate slabs, 4 runs (at most 128 atoms): from 43 s (1 face) to 5.6 min (12 faces) on 16 vCPUs, summing to 8.4 min.", "r²SCAN+rVV10 relaxation in a fixed cell, 7 runs (cell with vacuum): from 43 s (24 atoms, 16 k-points, 4 steps) to 7.1 min (48 atoms, 15 k-points, 10 steps) on 16 vCPUs, summing to 23 min.", "r²SCAN+rVV10 single point, 23 runs: from 21 s (16 atoms, 64 k-points) to 13 min (80 atoms, 32 k-points, cell with vacuum) on 16 vCPUs, summing to 61 min.", "r²SCAN+rVV10 single point, 5 runs: from 20 s (8 atoms, 128 k-points) to 42 s (8 atoms, 150 k-points) on 4 vCPUs (Intel Xeon), summing to 2.7 min.", "r²SCAN+rVV10 single point with band energies, 2 runs (cell with vacuum): 23 s (32 atoms, 25 k-points, bands at 16 k-points) and 4.0 min (96 atoms, 9 k-points, bands at 14 k-points) on 16 vCPUs (AMD EPYC).", "r²SCAN+rVV10 single point with band energies (8 atoms, 75 k-points, bands at 1 k-point): 11 s on 4 vCPUs (Intel Xeon).", "HSE06 single point with band energies (8 atoms, 75 k-points, bands at 2 k-points): 12 s on 16 vCPUs (AMD EPYC).", "HSE06 single point, 3 runs (cell with vacuum): from 83 s (24 atoms, 9 k-points) to 18 min (48 atoms, 6 k-points) on 16 vCPUs (Intel Xeon), summing to 32 min.", "Together these used 35 vCPU-hours.", "These runs were for 6 cuts of its faces together."]}}